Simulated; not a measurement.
{"title": "Nb dissolved in β-W", "series": ["Guests in β-W, on the host's site", "Nb in elemental metals, on the host's site"], "method": "Plane-wave PAW DFT in our DFT code, in a neutral periodic cell of the ideal crystal, of fixed size, at 0 K, with no zero-point energy or spin–orbit coupling. The learned potential PET-OMat-S 1.0 proposed starting structures, and gives none of the values. r²SCAN relaxed them with quicker settings: a 2×2×2 k-mesh, a smearing of 0.2 eV, coarser grids, larger cores for a host's late metals, and plane waves that fade out around 390 eV. r²SCAN's energies are single points at those structures, on a 5×5×5 mesh (interpolated from a coarser one) with that cutoff at 390 eV and a search for lower electronic and magnetic states, and are extrapolated from a smearing of 0.1 eV to none. PBEsol, RPBE and optB86b-vdW gave single points on the coarse mesh, with spin only where r²SCAN has moments and with those structures stretched to each one's own lattice, and take r²SCAN's correction for the mesh.", "definitions": "A solution energy is that of putting one guest atom in the crystal, and is positive where that costs energy. The guest comes from body-centred cubic Nb. A removed host atom joins the host. A relaxation volume is by how much the defect would swell a free crystal, from the cell's pressure. The strain energy is roughly what that swelling would take off the solution energy, and hasn't been taken off. A route's highest saddle includes the making of any vacancy, and so is its activation energy in equilibrium, along its easiest direction. Routes and sites that aren't listed aren't compared, and may be lower.", "known_errors": "These solution energies haven't been checked against measurements. In metals, solutes' activation energies by vacancies were on average 6% off the measured ones, and their differences 74%. That misses our mark for the differences. In tests, a final mesh 1.6 times as dense moved 9 solution energies by 0.03 eV on average (0.9% of their size, and 0.06 eV at most). Cells of twice the size moved 15 solution energies by 0.05 eV on average (1.4% of their size, and 0.19 eV at most). VASP in our DFT code's place moved 9 solution energies by 0.01 eV on average (0.3% of their size, and 0.03 eV at most).", "host": {"name": "β-W", "structure": "A15 (the β phase)", "space_group": "Pm-3n (223)", "r²SCAN lattice constants, Å": [5.054, 5.054, 5.054], "r²SCAN bulk modulus, GPa": 314, "supercell": "128 sites, at least 14.29 Å from their images"}, "sites": {"on the W site": {"solution energy, eV": {"r²SCAN": -0.14, "PBEsol": -0.1, "RPBE": -0.13, "optB86b-vdW": -0.12}, "agreement": "r²SCAN, PBEsol, RPBE and optB86b-vdW put it from -0.14 to -0.10 eV, a spread of 29% of r²SCAN's value.", "in r²SCAN": {"guest's nearest atoms' distances, Å": {"W": [2.54, 2.54, 2.85, 2.85, 2.85, 2.85, 3.1, 3.1, 3.1, 3.1, 3.1, 3.1, 3.1, 3.1]}, "guest's Bader charge, e": 0.9, "guest's Bader volume, Å³": 13.2, "guest's moment, μB": 0.0, "relaxation volume, Å³": 1.8, "those distances in the perfect crystal, Å": {"W": [2.53, 2.53, 2.83, 2.83, 2.83, 2.83, 3.09, 3.09, 3.09, 3.09, 3.09, 3.09, 3.09, 3.09]}, "guest's distance from the site, Å": 0.0, "largest move of a host atom, Å": 0.02, "strain energy of the fixed cell, eV": 0.0, "atoms around the guest (x y z from it, Å)": "W -2.54 0.00 0.00; W 2.54 0.00 0.00; W -1.27 0.00 2.55; W -1.27 0.00 -2.55; W 1.28 2.54 0.00; W 1.27 -2.55 0.00; W -1.26 2.53 1.26; W -1.26 2.53 -1.27; W -1.26 -2.54 1.26; W 1.26 1.26 2.53; W -1.26 -2.54 -1.27; W 1.26 -1.27 2.53; W 1.26 -1.27 -2.54; W 1.26 1.27 -2.54", "each Wyckoff site's energy over the lowest, with the quicker settings, eV": [["2a", 0.45], ["6c", 0.0]]}}}, "compared": {"each route's highest saddle over the guest on its lowest site, eV": {"by vacancies": {"r²SCAN": 6.88, "PBEsol": 6.66, "RPBE": 6.37, "optB86b-vdW": 6.47}}}, "run_times": ["r²SCAN relaxation of the perfect supercell, in our DFT code (128 atoms): 149 s on 16 vCPUs (AMD EPYC).", "r²SCAN single points at the full cutoff, on the fine mesh with a search for lower electronic states, and on the coarse mesh, in our DFT code (128 atoms): 1,585 s on 16 vCPUs (AMD EPYC).", "single points in PBEsol, RPBE, optB86b-vdW, in our DFT code (128 atoms): 244 s on 8 vCPUs (AMD EPYC).", "relaxations of a reference crystal or molecule in each functional, in our DFT code, 6 runs (1 to 8 atoms): 4 to 27 s each on 8 vCPUs (AMD EPYC, Intel Xeon).", "a search for single sites' forms with the learned potential PET-OMat-S 1.0, which only proposes structures (128 atoms): 82 s on 4 vCPUs (AMD EPYC).", "r²SCAN relaxations of one site, in our DFT code (128 atoms): 959 s on 8 vCPUs (AMD EPYC 9755).", "r²SCAN single points at the full cutoff, on the fine mesh with a search for lower electronic states, and on the coarse mesh, in our DFT code (128 atoms): 42 s on one H100.", "single points in PBEsol, RPBE, optB86b-vdW, in our DFT code (128 atoms): 15 s on one H100."]}